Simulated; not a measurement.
{"material": "amorphous Ga₂O₃ on GaP", "family": "amorphous insulators on silicon, germanium and other cubic channels", "design": {"channel": "GaP", "host": "Ga", "guest": null, "share": 0.1, "nitrogen": 0}, "what": "one periodic stack of amorphous Ga₂O₃ and GaP(001), with two interfaces", "formula": "Ga106O99P40", "method": "A stack is periodic, with two abrupt interfaces on GaP(001), and has no native oxide, interlayer, hydrogen or fixed charge. Both of the channel's faces end in Ga. The insulator has just enough extra anions to take the electrons of the faces' cut bonds. The insulator was melted and quenched between the faces by the learned potential PET-MAD, with every mass set to 25 u, under restraints that keep the channel whole, its back bonds free of anions, the anions apart and the film unpolarised. Then r²SCAN relaxed it for up to about eight steps at one k-point, with the channel's inner planes held, and lined up the two sides by the potentials at their atoms. The insulator's edges are medians over 6 cells of the glass alone, which PET-MAD quenched and r²SCAN relaxed. They are from PBE0 with 1/ε∞ of exact exchange, in one snapshot of PET-MAD's zero-point and 300 K vibrations. The channel's edges are HSE06's at r²SCAN's lattice, with the valence edge raised as spin–orbit coupling raises r²SCAN's. The code is our DFT code, but for the channel's lattice and spin–orbit shift and the glass's ε∞, which are VASP's.", "check_against_measurements": {"summary": "This method failed its check, against internal photoemission from one group on 12 channels and photoemission from seven groups on silicon. Between channels, a change in the insulator's conduction edge over the channel's valence edge was 0.68 eV off (root mean square), where 0.5 was allowed and predicting no change gives 0.70. A change of insulator was 0.69 eV off for electrons, against 0.64, and 0.87 for holes, against 0.92. Without silica, both were about twice as far off as predicting no change. Against internal photoemission, the conduction edges of insulators other than silica lay 0.5 eV too low on silicon, on average, and 0.5 eV too high on germanium. Barriers for holes were 0.7 eV too high on average, and Al₂O₃'s and HfO₂'s on silicon 0.9 to 2.3 eV too high. Nine of the alloy channels weren't compared, SiGe among them. The channel's gap, which the barrier for electrons subtracts, is unchecked, as are the density, the permittivity and the bonds.", "properties": {}}, "caveats": ["The potential feels no long-range field, and it sets where the ions near the interface end up, and so the interface's dipole. Melting eight pairs again in r²SCAN moved their mean barriers by up to 0.7 eV, and the standard errors leave that out.", "A stack has a gap if r²SCAN gives it over 0.3 eV at its one k-point. The others are averaged in, and the mean is unsound if they are the majority.", "By our own rule, a cell is partly crystallised if its cations' strongest Bragg peak is over half a perfect crystal's. Glassy ones have 0.15 to 0.4 of it, and some lie between.", "The hybrid's gaps of these glasses can miss those of real films by about 2 eV either way. Silica's is 9.9 eV against a measured 8.9 (Afanas'ev and Stesmans, 2000)."], "this_stack": {"electron_barrier_ev": -0.886, "hole_barrier_ev": 3.335, "r2scan_gap_at_one_k_point_ev": 1.038}, "mean_of_all_stacks": {"electron_barrier_ev": -0.652, "hole_barrier_ev": 3.101, "percent_with_a_gap": 100.0}, "partly_crystallised": false, "strongest_bragg_peak_of_the_cations": 0.13, "mean_atom_of_the_channel_faces": {"bonds_to_insulator_anions": 2.188, "bonds_to_insulator_cations": 0.062, "bonds_along_the_face": 0.0, "share_with_under_four_bonds": 0.0}, "largest_force_left_ev_angstrom": 0.065, "quench_ps": 14.7, "structure_from_learned_potential": {"lattice_angstrom": [[10.9, 0.0, 0.0], [0.0, 10.9, 0.0], [0.0, 0.0, 32.08]], "sites_fractional": [["Ga", 0.0153, 0.0002, 0.4321], ["Ga", 0.2515, 0.2296, 0.4271], ["Ga", 0.9806, 0.4573, 0.4328], ["Ga", 0.2772, 0.7659, 0.4246], ["Ga", 0.5202, 0.9857, 0.4249], ["Ga", 0.7478, 0.2461, 0.4166], ["Ga", 0.5115, 0.5087, 0.4175], ["Ga", 0.7439, 0.7206, 0.4246], ["P", 0.1292, 0.3678, 0.3873], ["P", 0.3859, 0.1174, 0.3846], ["P", 0.1313, 0.8783, 0.3847], ["P", 0.3767, 0.629, 0.3794], ["P", 0.6296, 0.3773, 0.3769], ["P", 0.8845, 0.1158, 0.3837], ["P", 0.6413, 0.867, 0.3815], ["P", 0.8886, 0.6114, 0.3863], ["Ga", 0.0027, 0.2484, 0.3414], ["Ga", 0.2517, 0.0018, 0.3409], ["Ga", 0.0056, 0.7503, 0.3427], ["Ga", 0.2481, 0.4996, 0.3414], ["Ga", 0.4995, 0.2485, 0.3398], ["Ga", 0.7564, 0.0008, 0.3399], ["Ga", 0.5033, 0.7523, 0.3391], ["Ga", 0.7566, 0.5046, 0.339], ["P", 0.125, 0.125, 0.2973], ["P", 0.375, 0.375, 0.2973], ["P", 0.125, 0.625, 0.2973], ["P", 0.375, 0.875, 0.2973], ["P", 0.625, 0.125, 0.2973], ["P", 0.875, 0.375, 0.2973], ["P", 0.625, 0.625, 0.2973], ["P", 0.875, 0.875, 0.2973], ["Ga", 0.0, 0.0, 0.2548], ["Ga", 0.25, 0.25, 0.2548], ["Ga", 0.0, 0.5, 0.2548], ["Ga", 0.25, 0.75, 0.2548], ["Ga", 0.5, 0.0, 0.2548], ["Ga", 0.75, 0.25, 0.2548], ["Ga", 0.5, 0.5, 0.2548], ["Ga", 0.75, 0.75, 0.2548], ["P", 0.125, 0.375, 0.2124], ["P", 0.375, 0.125, 0.2124], ["P", 0.125, 0.875, 0.2124], ["P", 0.375, 0.625, 0.2124], ["P", 0.625, 0.375, 0.2124], ["P", 0.875, 0.125, 0.2124], ["P", 0.625, 0.875, 0.2124], ["P", 0.875, 0.625, 0.2124], ["Ga", 0.0, 0.25, 0.1699], ["Ga", 0.25, 0.0, 0.1699], ["Ga", 0.0, 0.75, 0.1699], ["Ga", 0.25, 0.5, 0.1699], ["Ga", 0.5, 0.25, 0.1699], ["Ga", 0.75, 0.0, 0.1699], ["Ga", 0.5, 0.75, 0.1699], ["Ga", 0.75, 0.5, 0.1699], ["P", 0.125, 0.125, 0.1274], ["P", 0.375, 0.375, 0.1274], ["P", 0.125, 0.625, 0.1274], ["P", 0.375, 0.875, 0.1274], ["P", 0.625, 0.125, 0.1274], ["P", 0.875, 0.375, 0.1274], ["P", 0.625, 0.625, 0.1274], ["P", 0.875, 0.875, 0.1274], ["Ga", 0.998, 0.9975, 0.0837], ["Ga", 0.2432, 0.2568, 0.0868], ["Ga", 0.9983, 0.4953, 0.0822], ["Ga", 0.2526, 0.7468, 0.0849], ["Ga", 0.5056, 0.9937, 0.0849], ["Ga", 0.7574, 0.2496, 0.0841], ["Ga", 0.5006, 0.5031, 0.0851], ["Ga", 0.7502, 0.754, 0.0816], ["P", 0.1226, 0.365, 0.0382], ["P", 0.3704, 0.1261, 0.0518], ["P", 0.1271, 0.8708, 0.0428], ["P", 0.3763, 0.6245, 0.0419], ["P", 0.638, 0.3862, 0.0446], ["P", 0.8765, 0.1217, 0.0373], ["P", 0.6292, 0.8831, 0.036], ["P", 0.8776, 0.6257, 0.0393], ["Ga", 0.0352, 0.2042, 0.9945], ["Ga", 0.2597, 0.0006, 0.007], ["Ga", 0.0232, 0.7331, 0.9984], ["Ga", 0.2589, 0.4891, 0.9989], ["Ga", 0.4992, 0.2546, 0.0162], ["Ga", 0.7251, 0.0432, 0.9901], ["Ga", 0.4932, 0.7551, 0.9975], ["Ga", 0.7337, 0.5266, 0.9961], ["O", 0.7051, 0.2, 0.681], ["O", 0.5395, 0.4509, 0.8138], ["O", 0.174, 0.5173, 0.5485], ["O", 0.1868, 0.7057, 0.4656], ["Ga", 0.1836, 0.0114, 0.8133], ["Ga", 0.4061, 0.6976, 0.7346], ["Ga", 0.6658, 0.4112, 0.9096], ["O", 0.5015, 0.0476, 0.6757], ["Ga", 0.1517, 0.0395, 0.9137], ["Ga", 0.4476, 0.3537, 0.5001], ["O", 0.6256, 0.61, 0.442], ["Ga", 0.3059, 0.2119, 0.7488], ["O", 0.2849, 0.9394, 0.9073], ["O", 0.19, 0.1116, 0.8613], ["O", 0.2526, 0.6162, 0.7217], ["Ga", 0.189, 0.1447, 0.5059], ["O", 0.9937, 0.9999, 0.901], ["O", 0.5304, 0.5729, 0.7297], ["Ga", 0.6705, 0.9732, 0.8764], ["O", 0.839, 0.7215, 0.6352], ["O", 0.9648, 0.7776, 0.9491], ["O", 0.13, 0.1176, 0.4524], ["Ga", 0.0957, 0.1077, 0.5886], ["Ga", 0.3747, 0.0969, 0.867], ["O", 0.0634, 0.9279, 0.6153], ["Ga", 0.5822, 0.2927, 0.8333], ["O", 0.5788, 0.7684, 0.6004], ["Ga", 0.0701, 0.7767, 0.5891], ["O", 0.6839, 0.5707, 0.8871], ["O", 0.1039, 0.8598, 0.8005], ["Ga", 0.616, 0.4636, 0.6968], ["O", 0.7714, 0.1559, 0.5197], ["O", 0.1685, 0.1313, 0.7706], ["O", 0.2468, 0.4562, 0.9387], ["O", 0.4371, 0.2133, 0.8317], ["Ga", 0.291, 0.913, 0.5625], ["O", 0.8632, 0.7319, 0.7456], ["O", 0.6841, 0.0206, 0.6069], ["O", 0.3377, 0.9197, 0.6188], ["O", 0.6532, 0.2689, 0.8842], ["Ga", 0.7959, 0.328, 0.5062], ["O", 0.6998, 0.2616, 0.5954], ["Ga", 0.8705, 0.3617, 0.8192], ["O", 0.0131, 0.3579, 0.7836], ["Ga", 0.72, 0.849, 0.6131], ["O", 0.1691, 0.0211, 0.5444], ["O", 0.8619, 0.335, 0.4523], ["O", 0.4434, 0.1153, 0.7558], ["O", 0.2028, 0.6939, 0.8826], ["O", 0.9009, 0.297, 0.8714], ["O", 0.5831, 0.1444, 0.9795], ["O", 0.7858, 0.7173, 0.4828], ["Ga", 0.7724, 0.5973, 0.7683], ["O", 0.7038, 0.5769, 0.566], ["O", 0.4736, 0.2475, 0.6217], ["Ga", 0.1483, 0.4876, 0.7596], ["O", 0.739, 0.8196, 0.888], ["O", 0.9381, 0.7468, 0.8583], ["Ga", 0.7675, 0.568, 0.6199], ["Ga", 0.879, 0.1357, 0.9002], ["O", 0.3072, 0.2443, 0.483], ["O", 0.1449, 0.6248, 0.9799], ["O", 0.462, 0.4451, 0.5539], ["O", 0.9295, 0.1513, 0.5979], ["O", 0.5034, 0.4563, 0.919], ["O", 0.4005, 0.9411, 0.9821], ["Ga", 0.075, 0.9269, 0.6732], ["Ga", 0.6166, 0.113, 0.4975], ["O", 0.9458, 0.2398, 0.7065], ["O", 0.0384, 0.4979, 0.4847], ["Ga", 0.5336, 0.6111, 0.5714], ["O", 0.6819, 0.0515, 0.7414], ["O", 0.7864, 0.4268, 0.9505], ["O", 0.7309, 0.2645, 0.8002], ["Ga", 0.9105, 0.4046, 0.6966], ["Ga", 0.1366, 0.6176, 0.681], ["O", 0.673, 0.6871, 0.8058], ["O", 0.4128, 0.4377, 0.4549], ["O", 0.3869, 0.3555, 0.9907], ["Ga", 0.8846, 0.8241, 0.5127], ["O", 0.8067, 0.0593, 0.8546], ["Ga", 0.0185, 0.2053, 0.7599], ["Ga", 0.8606, 0.3105, 0.6005], ["Ga", 0.9, 0.8559, 0.906], ["Ga", 0.4316, 0.7824, 0.6284], ["O", 0.6204, 0.9945, 0.8191], ["O", 0.0496, 0.4952, 0.71], ["O", 0.2137, 0.7638, 0.5567], ["O", 0.3702, 0.1844, 0.9214], ["O", 0.8982, 0.3823, 0.5493], ["O", 0.5301, 0.6815, 0.5172], ["Ga", 0.3787, 0.3503, 0.9333], ["O", 0.3454, 0.9662, 0.8239], ["O", 0.6224, 0.6383, 0.9737], ["O", 0.2123, 0.9716, 0.698], ["Ga", 0.9335, 0.3897, 0.9194], ["Ga", 0.2482, 0.5513, 0.5983], ["Ga", 0.4669, 0.0585, 0.9475], ["O", 0.4268, 0.9434, 0.5351], ["O", 0.7753, 0.4855, 0.7225], ["Ga", 0.0617, 0.4005, 0.5308], ["Ga", 0.8039, 0.0661, 0.5682], ["O", 0.4398, 0.7827, 0.6841], ["O", 0.5314, 0.3393, 0.7258], ["Ga", 0.5519, 0.3202, 0.5761], ["O", 0.6017, 0.9543, 0.4784], ["O", 0.9891, 0.7167, 0.5417], ["Ga", 0.6103, 0.1447, 0.6365], ["O", 0.6279, 0.502, 0.6427], ["Ga", 0.5211, 0.6258, 0.8232], ["O", 0.882, 0.436, 0.6385], ["Ga", 0.5555, 0.9014, 0.7038], ["Ga", 0.093, 0.7182, 0.8395], ["Ga", 0.0343, 0.7595, 0.7575], ["O", 0.0069, 0.523, 0.9009], ["O", 0.0877, 0.624, 0.7898], ["O", 0.8211, 0.8975, 0.5615], ["O", 0.7717, 0.0314, 0.9348], ["O", 0.913, 0.9623, 0.6889], ["Ga", 0.4878, 0.8365, 0.4986], ["O", 0.9676, 0.2383, 0.9429], ["Ga", 0.7549, 0.0895, 0.7993], ["Ga", 0.5458, 0.628, 0.9198], ["O", 0.2432, 0.4339, 0.6379], ["Ga", 0.6726, 0.5928, 0.5001], ["O", 0.6597, 0.4215, 0.5008], ["O", 0.9424, 0.9373, 0.4773], ["O", 0.9024, 0.0863, 0.7678], ["O", 0.3869, 0.622, 0.7882], ["Ga", 0.8469, 0.7977, 0.691], ["O", 0.1092, 0.2452, 0.5439], ["O", 0.4064, 0.8593, 0.4471], ["O", 0.5203, 0.2204, 0.5282], ["Ga", 0.4441, 0.4577, 0.7651], ["O", 0.8395, 0.5272, 0.8158], ["O", 0.048, 0.7659, 0.6987], ["O", 0.2258, 0.1473, 0.622], ["O", 0.2863, 0.3809, 0.7628], ["Ga", 0.142, 0.5849, 0.9241], ["O", 0.1278, 0.6523, 0.6258], ["O", 0.4188, 0.7192, 0.9458], ["Ga", 0.1326, 0.6531, 0.5135], ["Ga", 0.5702, 0.1728, 0.7214], ["O", 0.6933, 0.8556, 0.6759], ["O", 0.1538, 0.0918, 0.9707], ["Ga", 0.7815, 0.6713, 0.8539], ["O", 0.4931, 0.8484, 0.7544], ["O", 0.5149, 0.0043, 0.8959], ["Ga", 0.3192, 0.0443, 0.6624], ["Ga", 0.345, 0.7884, 0.8987], ["O", 0.6204, 0.1654, 0.4432], ["O", 0.3917, 0.6355, 0.603], ["Ga", 0.3123, 0.2875, 0.6412], ["Ga", 0.8276, 0.0998, 0.7108], ["O", 0.4758, 0.7074, 0.8709], ["Ga", 0.4788, 0.9799, 0.7901], ["O", 0.3156, 0.2075, 0.6916]]}, "structure_after_r2scan": {"lattice_angstrom": [[10.9, 0.0, 0.0], [0.0, 10.9, 0.0], [0.0, 0.0, 32.08]], "sites_fractional": [["Ga", 0.0066, 0.0049, 0.4311], ["Ga", 0.2465, 0.2363, 0.4269], ["Ga", 0.973, 0.4624, 0.4318], ["Ga", 0.2722, 0.7682, 0.4252], ["Ga", 0.5176, 0.9918, 0.4244], ["Ga", 0.7443, 0.2489, 0.4165], ["Ga", 0.5062, 0.5095, 0.4164], ["Ga", 0.7348, 0.7236, 0.4244], ["P", 0.124, 0.3714, 0.3871], ["P", 0.3813, 0.1216, 0.385], ["P", 0.1256, 0.8778, 0.3858], ["P", 0.3709, 0.6311, 0.3795], ["P", 0.6273, 0.3794, 0.3767], ["P", 0.8801, 0.1185, 0.3833], ["P", 0.6377, 0.8704, 0.3814], ["P", 0.8822, 0.6151, 0.3865], ["Ga", 0.0017, 0.2489, 0.341], ["Ga", 0.2499, 0.0007, 0.3414], ["Ga", 0.0035, 0.75, 0.3422], ["Ga", 0.2468, 0.4993, 0.3408], ["Ga", 0.4984, 0.2485, 0.3396], ["Ga", 0.7548, 0.0007, 0.3393], ["Ga", 0.5013, 0.7519, 0.3392], ["Ga", 0.7554, 0.5047, 0.3386], ["P", 0.125, 0.125, 0.2973], ["P", 0.375, 0.375, 0.2973], ["P", 0.125, 0.625, 0.2973], ["P", 0.375, 0.875, 0.2973], ["P", 0.625, 0.125, 0.2973], ["P", 0.875, 0.375, 0.2973], ["P", 0.625, 0.625, 0.2973], ["P", 0.875, 0.875, 0.2973], ["Ga", 0.0, 0.0, 0.2548], ["Ga", 0.25, 0.25, 0.2548], ["Ga", 0.0, 0.5, 0.2548], ["Ga", 0.25, 0.75, 0.2548], ["Ga", 0.5, 0.0, 0.2548], ["Ga", 0.75, 0.25, 0.2548], ["Ga", 0.5, 0.5, 0.2548], ["Ga", 0.75, 0.75, 0.2548], ["P", 0.125, 0.375, 0.2124], ["P", 0.375, 0.125, 0.2124], ["P", 0.125, 0.875, 0.2124], ["P", 0.375, 0.625, 0.2124], ["P", 0.625, 0.375, 0.2124], ["P", 0.875, 0.125, 0.2124], ["P", 0.625, 0.875, 0.2124], ["P", 0.875, 0.625, 0.2124], ["Ga", 0.0, 0.25, 0.1699], ["Ga", 0.25, 0.0, 0.1699], ["Ga", 0.0, 0.75, 0.1699], ["Ga", 0.25, 0.5, 0.1699], ["Ga", 0.5, 0.25, 0.1699], ["Ga", 0.75, 0.0, 0.1699], ["Ga", 0.5, 0.75, 0.1699], ["Ga", 0.75, 0.5, 0.1699], ["P", 0.125, 0.125, 0.1274], ["P", 0.375, 0.375, 0.1274], ["P", 0.125, 0.625, 0.1274], ["P", 0.375, 0.875, 0.1274], ["P", 0.625, 0.125, 0.1274], ["P", 0.875, 0.375, 0.1274], ["P", 0.625, 0.625, 0.1274], ["P", 0.875, 0.875, 0.1274], ["Ga", 0.9966, 0.999, 0.084], ["Ga", 0.2405, 0.2588, 0.0867], ["Ga", 0.995, 0.4977, 0.0825], ["Ga", 0.2491, 0.7497, 0.0852], ["Ga", 0.5017, 0.9969, 0.0851], ["Ga", 0.7547, 0.2521, 0.0843], ["Ga", 0.4974, 0.5048, 0.0853], ["Ga", 0.747, 0.7558, 0.0822], ["P", 0.1158, 0.3663, 0.0381], ["P", 0.3669, 0.1284, 0.0509], ["P", 0.1242, 0.8738, 0.0423], ["P", 0.3698, 0.6251, 0.0421], ["P", 0.6346, 0.3889, 0.0444], ["P", 0.8709, 0.1218, 0.0383], ["P", 0.6224, 0.8834, 0.0363], ["P", 0.8719, 0.6279, 0.0396], ["Ga", 0.0237, 0.2071, 0.9948], ["Ga", 0.2533, 0.0055, 0.0057], ["Ga", 0.0131, 0.7396, 0.9987], ["Ga", 0.2482, 0.4942, 0.9993], ["Ga", 0.4953, 0.2588, 0.0155], ["Ga", 0.7184, 0.0406, 0.9922], ["Ga", 0.482, 0.7585, 0.998], ["Ga", 0.7231, 0.5341, 0.9965], ["O", 0.6778, 0.2146, 0.6807], ["O", 0.5096, 0.461, 0.8147], ["O", 0.1508, 0.5298, 0.5505], ["O", 0.2113, 0.7175, 0.4739], ["Ga", 0.1606, 0.0243, 0.8147], ["Ga", 0.3766, 0.711, 0.7354], ["Ga", 0.6498, 0.421, 0.9108], ["O", 0.4758, 0.0602, 0.6745], ["Ga", 0.1318, 0.045, 0.9139], ["Ga", 0.4241, 0.3589, 0.4993], ["O", 0.6152, 0.6144, 0.4419], ["Ga", 0.2784, 0.2249, 0.7474], ["O", 0.2622, 0.9427, 0.9067], ["O", 0.1741, 0.1233, 0.8627], ["O", 0.2233, 0.6326, 0.7232], ["Ga", 0.1674, 0.1517, 0.5048], ["O", 0.9769, 0.007, 0.897], ["O", 0.4983, 0.5853, 0.7298], ["Ga", 0.6439, 0.9721, 0.8717], ["O", 0.8125, 0.7364, 0.637], ["O", 0.9433, 0.7924, 0.9519], ["O", 0.1213, 0.1223, 0.4507], ["Ga", 0.0742, 0.1228, 0.5873], ["Ga", 0.3562, 0.1029, 0.8681], ["O", 0.0354, 0.9409, 0.6158], ["Ga", 0.5605, 0.3059, 0.8346], ["O", 0.5549, 0.7813, 0.6003], ["Ga", 0.0481, 0.79, 0.5899], ["O", 0.6652, 0.5786, 0.8873], ["O", 0.0778, 0.874, 0.8028], ["Ga", 0.5894, 0.4776, 0.6987], ["O", 0.7572, 0.1673, 0.5208], ["O", 0.144, 0.1448, 0.7714], ["O", 0.2307, 0.4557, 0.9393], ["O", 0.4254, 0.2117, 0.8311], ["Ga", 0.2693, 0.924, 0.5615], ["O", 0.8367, 0.7478, 0.7472], ["O", 0.6652, 0.0339, 0.6077], ["O", 0.3163, 0.9329, 0.6179], ["O", 0.6334, 0.2798, 0.8848], ["Ga", 0.7842, 0.3378, 0.5058], ["O", 0.6793, 0.2761, 0.5959], ["Ga", 0.8483, 0.3741, 0.8209], ["O", 0.9915, 0.3721, 0.7846], ["Ga", 0.6958, 0.8618, 0.6132], ["O", 0.1457, 0.0304, 0.5444], ["O", 0.8555, 0.34, 0.4529], ["O", 0.4145, 0.1265, 0.7539], ["O", 0.1835, 0.6978, 0.8829], ["O", 0.884, 0.3021, 0.8715], ["O", 0.581, 0.1467, 0.9789], ["O", 0.7726, 0.725, 0.4832], ["Ga", 0.7507, 0.6108, 0.77], ["O", 0.6814, 0.5865, 0.5679], ["O", 0.4517, 0.2602, 0.6197], ["Ga", 0.1163, 0.4994, 0.7615], ["O", 0.7135, 0.8268, 0.8889], ["O", 0.9145, 0.7582, 0.8611], ["Ga", 0.7419, 0.582, 0.6217], ["Ga", 0.8619, 0.1402, 0.9002], ["O", 0.2877, 0.2531, 0.4845], ["O", 0.133, 0.6303, 0.9793], ["O", 0.4421, 0.4543, 0.5516], ["O", 0.9097, 0.1665, 0.5985], ["O", 0.486, 0.464, 0.9185], ["O", 0.3942, 0.9457, 0.9805], ["Ga", 0.0458, 0.944, 0.6736], ["Ga", 0.605, 0.1217, 0.4969], ["O", 0.9185, 0.257, 0.708], ["O", 0.0279, 0.5109, 0.4839], ["Ga", 0.5114, 0.6215, 0.5702], ["O", 0.6593, 0.0761, 0.7431], ["O", 0.7726, 0.4343, 0.9504], ["O", 0.7097, 0.2798, 0.8015], ["Ga", 0.8831, 0.421, 0.6971], ["Ga", 0.1061, 0.6377, 0.6834], ["O", 0.6493, 0.6963, 0.8071], ["O", 0.4043, 0.4276, 0.4503], ["O", 0.3819, 0.3616, 0.9911], ["Ga", 0.8662, 0.8364, 0.5125], ["O", 0.7762, 0.0712, 0.8556], ["Ga", 0.9944, 0.2192, 0.7608], ["Ga", 0.8396, 0.3259, 0.6002], ["Ga", 0.8694, 0.8749, 0.9115], ["Ga", 0.4058, 0.7921, 0.6271], ["O", 0.5998, 0.9951, 0.8157], ["O", 0.0203, 0.5124, 0.7112], ["O", 0.194, 0.7738, 0.56], ["O", 0.3607, 0.1892, 0.9222], ["O", 0.8827, 0.3959, 0.5496], ["O", 0.5155, 0.6914, 0.5167], ["Ga", 0.3656, 0.355, 0.9343], ["O", 0.3221, 0.9767, 0.8233], ["O", 0.6093, 0.6438, 0.9736], ["O", 0.1855, 0.9887, 0.6967], ["Ga", 0.9182, 0.3928, 0.92], ["Ga", 0.2226, 0.5667, 0.6], ["Ga", 0.4617, 0.0658, 0.9475], ["O", 0.4034, 0.952, 0.5331], ["O", 0.7493, 0.5005, 0.724], ["Ga", 0.0451, 0.4125, 0.5304], ["Ga", 0.7862, 0.0773, 0.5692], ["O", 0.4083, 0.7911, 0.683], ["O", 0.5063, 0.3525, 0.7274], ["Ga", 0.534, 0.331, 0.5739], ["O", 0.5905, 0.9613, 0.4803], ["O", 0.9722, 0.7302, 0.5416], ["Ga", 0.5868, 0.1584, 0.6359], ["O", 0.6043, 0.5173, 0.6452], ["Ga", 0.4967, 0.636, 0.8242], ["O", 0.857, 0.4499, 0.6393], ["Ga", 0.5212, 0.9105, 0.7016], ["Ga", 0.0678, 0.7294, 0.8422], ["Ga", 0.007, 0.7762, 0.7602], ["O", 0.9919, 0.5256, 0.901], ["O", 0.0612, 0.639, 0.7911], ["O", 0.7999, 0.9086, 0.5616], ["O", 0.7715, 0.0245, 0.9373], ["O", 0.884, 0.98, 0.6894], ["Ga", 0.47, 0.8454, 0.4975], ["O", 0.9509, 0.2413, 0.9434], ["Ga", 0.7307, 0.104, 0.7998], ["Ga", 0.5275, 0.6346, 0.9205], ["O", 0.2175, 0.4439, 0.6374], ["Ga", 0.6579, 0.602, 0.4999], ["O", 0.6496, 0.4322, 0.5018], ["O", 0.9334, 0.9447, 0.4773], ["O", 0.8797, 0.1007, 0.769], ["O", 0.3615, 0.6354, 0.7894], ["Ga", 0.8186, 0.8151, 0.6927], ["O", 0.0891, 0.2551, 0.5426], ["O", 0.4034, 0.865, 0.4443], ["O", 0.5063, 0.2292, 0.5268], ["Ga", 0.4143, 0.4713, 0.766], ["O", 0.8198, 0.5393, 0.8168], ["O", 0.0201, 0.7854, 0.701], ["O", 0.2047, 0.1607, 0.6207], ["O", 0.2573, 0.3941, 0.7622], ["Ga", 0.1281, 0.585, 0.9242], ["O", 0.1026, 0.6667, 0.6279], ["O", 0.3991, 0.7208, 0.9472], ["Ga", 0.1161, 0.6645, 0.5139], ["Ga", 0.5437, 0.1871, 0.7213], ["O", 0.6651, 0.8701, 0.6769], ["O", 0.1402, 0.0946, 0.9705], ["Ga", 0.7615, 0.6823, 0.8557], ["O", 0.4618, 0.8633, 0.7529], ["O", 0.4964, 0.0089, 0.895], ["Ga", 0.2941, 0.0574, 0.661], ["Ga", 0.3242, 0.7921, 0.9008], ["O", 0.6155, 0.1675, 0.4423], ["O", 0.3713, 0.6422, 0.6031], ["Ga", 0.2913, 0.3004, 0.6398], ["Ga", 0.8016, 0.1184, 0.7116], ["O", 0.4557, 0.7166, 0.872], ["Ga", 0.4529, 0.9954, 0.7891], ["O", 0.2914, 0.2219, 0.6904]]}, "definitions": "The barrier for holes is the channel's valence edge less the insulator's, and that for electrons is the insulator's conduction edge less the channel's. By our own rule, the glass's valence edge passes over one filled level for every 20 anions, which in oxides usually puts it 0.2 to 0.7 eV under the highest, and with nitrogen can put it further. Its conduction edge passes over up to as many empty levels that are spread over fewer than ten atoms.", "run_times": ["r²SCAN and HSE06 on the channel's crystal in our DFT code (8 atoms): 15 s on 16 vCPUs (AMD EPYC).", "melt, quench and vibrations of the glass with PET-MAD, 6 runs (125 atoms): 2,142 to 2,286 s each on 4 vCPUs (AMD EPYC).", "r²SCAN relaxation of the glass in our DFT code, 6 runs (125 atoms): 135 to 645 s each on 16 vCPUs (AMD EPYC, Intel Xeon).", "levels of the glass in our DFT code, once with HSE06 and twice with dielectric-dependent PBE0, 6 runs (125 atoms): 434 to 827 s each on 16 vCPUs (AMD EPYC).", "melt and quench of the insulator on the channel with PET-MAD, 10 runs (245 atoms): 880 to 1,503 s each on 16 vCPUs (AMD EPYC, Intel Xeon).", "r²SCAN relaxation of the stack in our DFT code, 10 runs (245 atoms): 191 to 496 s each on 16 vCPUs (AMD EPYC, Intel Xeon)."]}